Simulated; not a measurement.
{"formula": "Ti4P3", "space_group": "I-43d", "property": "Bader charges", "method": {"name": "r²SCAN, with Bader's analysis of the density", "program": "our DFT code", "known_error": "In our tests on over 100 crystals, our DFT code's and VASP's mean charges of an element differed by 0.01 e in the median, and by about 0.3 e at most, in perchlorates, where our DFT code's match a calculation with all the electrons."}, "notes": ["A Bader charge is not an oxidation state: in a salt it's usually smaller, and in an alloy it also counts how the atoms share the space.", "Our own script averages the atoms' charges, and gives any maximum of the density on a bond between two like atoms of a non-metal or metalloid to those atoms.", "Electrons between the atoms, as in an electride, count as an atom's unless the density has a maximum there."], "structure": {"cell": {"a": 7.412}, "sites": [["Ti", "16c", 0.0686, 0.0686, 0.0686], ["P", "12a", 0.375, 0, 0.25]], "relaxed_in": "r²SCAN", "starting_structure": "a measured one from the Crystallography Open Database"}, "values": {"mean_charges_e": {"Ti": 1.31, "P": -1.75}, "mean_basin_volumes_Å3": {"Ti": 10.1, "P": 20.4}}, "ground_state": {"method": "r²SCAN", "program": "our DFT code", "energy_above_hull_meV_per_atom": 39, "magnetic_order": "none"}, "run_times": {"this_property": ["Our DFT code, r²SCAN single point with Bader charges (14 atoms, 8×8×8 k-mesh): 18 s on 4 vCPUs (AMD EPYC)."]}}